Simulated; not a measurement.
{"formula": "RbLa3F10", "space_group": "Fm-3m", "property": "band gap", "method": {"name": "HSE06, without phonons or spin–orbit coupling, but for the values that name the coupling", "program": "dft"}, "structure": {"cell": {"a": 12.339}, "sites": [["Rb", "8c", 0.25, 0.25, 0.25], ["La", "24e", 0.2602, 0, 0], ["F", "32f", 0.3884, 0.3884, 0.3884], ["F", "48h", 0, 0.1658, 0.1658]], "relaxed_in": "r²SCAN", "starting_structure": "a calculated one from the Alexandria database"}, "values": {"band_gap_eV": 8.72, "gap_type": "indirect", "valence_top_at": "X", "conduction_bottom_at": "Γ", "least_direct_gap_eV": 8.75, "least_direct_gap_at": "Γ", "band_gap_with_spin_orbit_eV": 8.71}, "ground_state": {"method": "r²SCAN", "program": "dft", "energy_above_hull_meV_per_atom": 30, "band_gap_eV": 7.11, "magnetic_order": "none"}, "notes_on_the_results": {"notes": ["The gap with spin–orbit coupling is HSE06's, less the 0.01 eV that the coupling takes from the gap in r²SCAN on this structure."], "on_the_method": {"known_error": "In our tests on 19 halides to which it gave over 6 eV, HSE06 was 2 eV narrower than the measured gap on average."}}, "run_times": {"this_property": ["HSE06 single point with band energies (28 atoms, 16 k-points, bands at 2 k-points): 27 s on 16 vCPUs (Intel Xeon).", "r²SCAN+SOC single point with band energies (28 atoms, 3×3×3 k-mesh, with a search for the band edges over many further k-points): 20 s on 16 vCPUs (Intel Xeon).", "Together these used 13 vCPU-minutes.", "Of these, the runs added for a study of the band edges with spin–orbit coupling (methods run: r²SCAN+SOC) used 5.3 vCPU-minutes.", "A calculation may also rest on runs that weren't added for it."]}}